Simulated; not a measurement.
{"formula": "IrSnAs", "space_group": "P2_1/c", "property": "relaxed structure and formation energy", "method": {"name": "r²SCAN", "program": "our DFT code", "known_error": "On compounds other than oxides and halides in our tests, it missed measured formation enthalpies by 0.06 eV per atom and volumes by 1.6% on average. Its competing phases and elements may have used any of our builds. Put on one zero, their energies agreed within 0.13 meV per atom in nine of ten, but about one magnetic run in fifty ended in another state."}, "notes": ["A learned potential took the relaxation's first steps, and DFT finished it. No distortion of lower symmetry was looked for, except any that an order of spins or orbitals brings, so the crystal may be unstable against one.", "The values with spin–orbit coupling rest on a further run, with no atom moved. All the others leave it out. In our tests on six compounds, our DFT code and VASP differed by 0.01 eV per atom on average in the coupling's effect on the formation energy.", "The hull is built from a list of measured and predicted phases of these elements, in the same method. Most of those were relaxed by a learned potential and then loosely by DFT, which in a few left the potential's cell as it was.", "In our tests the cohesive energies of 22 transition metals missed by 0.4 eV per atom on average, and a compound carries its elements' errors in proportion.", "The states at the Fermi level are averaged over about 0.1 eV.", "The formation energy is relative to fcc Ir, grey Sn and black As (not its usual form).", "Our list of phases has no other structure of this formula, so none was compared.", "r²SCAN puts grey tin, the reference for Sn, about 0.1 eV per atom too far below white tin, the metal (against the real difference in Mehl et al., arXiv:2010.07168). So a metal's formation energy can be about 0.1 eV too high for each Sn atom, as our fit to measured intermetallics also finds, with a wide scatter. That changes its energy above the hull only where elemental Sn is a competing phase."], "values": {"formation_energy_eV_per_atom": -0.345, "energy_above_hull_meV_per_atom": 81, "cohesive_energy_eV_per_atom": 4.76, "band_gap_eV": 0.0, "states_at_fermi_level_per_eV_per_atom": 0.38, "unenhanced_sommerfeld_coefficient_mJ_per_K2_per_mol_of_atoms": 0.9, "density_g_per_cm3": 10.53, "volume_Å3_per_atom": 20.29, "magnetic_order": "none", "formation_energy_with_spin_orbit_eV_per_atom": -0.335, "band_gap_with_spin_orbit_eV": 0.0, "states_at_fermi_level_with_spin_orbit_per_eV_per_atom": 0.41, "dimensions_of_bonding": 3, "is_polar": false, "nearest_neighbours_Å": {"Ir–As": 2.41, "Ir–Sn": 2.7}, "neighbours": {"Ir": "3 As (1 at 2.41 and 2 at 2.44 Å), 3 Sn (1 at 2.70, 1 at 2.72 and 1 at 2.73 Å) and 1 Ir at 2.89 Å", "Sn": "3 Ir (1 at 2.70, 1 at 2.72 and 1 at 2.73 Å), 3 As (1 at 2.77, 1 at 3.38 and 1 at 3.45 Å) and 1 Sn at 3.29 Å [4 more As at 3.67 to 3.77 Å]", "As": "3 Ir (1 at 2.41 and 2 at 2.44 Å) and 3 Sn (1 at 2.77, 1 at 3.38 and 1 at 3.45 Å)"}, "lowest_mixture_of_other_formulas": [{"formula": "IrAs2", "space_group": "P2_1/c", "share_of_atoms": 0.5, "formation_energy_eV_per_atom": -0.555, "structure_is_from": "the Materials Project"}, {"formula": "IrSn2", "space_group": "Fm-3m", "share_of_atoms": 0.5, "formation_energy_eV_per_atom": -0.298, "structure_is_from": "the Materials Project"}], "energy_above_that_mixture_meV_per_atom": 81}, "structure": {"cell": {"a": 6.424, "b": 6.31, "c": 6.497, "beta": 112.39}, "sites": [["Ir", "4e", 0.2057, 0.0165, 0.1958], ["Sn", "4e", 0.3577, 0.6334, 0.1212], ["As", "4e", 0.1514, 0.1329, 0.8251]], "relaxed_in": "r²SCAN", "before_relaxation": {"source": "a calculated one from the Alexandria database", "space_group": "P2_1/c", "cell": {"a": 6.48, "b": 6.359, "c": 6.561, "beta": 112.94}, "sites": [["Ir", "4e", 0.2049, 0.0173, 0.1951], ["Sn", "4e", 0.3575, 0.6357, 0.1203], ["As", "4e", 0.1526, 0.1312, 0.8235]]}}, "notes_on_the_results": {"notes": ["Through its 3 As, Ir shares an edge with 1 Ir, and corners with 4 Ir (Ir–As–Ir 126 to 129°) and 9 Sn. Through its 3 As, Sn shares an edge with 1 Sn, and corners with 9 Ir and 4 Sn (Sn–As–Sn 74 to 129°).", "No lower state came from starting with parallel or opposed spins."]}, "run_times": {"relaxation_and_ground_state": ["The learned potential PET-MAD, first guess at the structure, which DFT may not use (12 atoms): 13 s on 4 vCPUs (AMD EPYC).", "Our DFT code, r²SCAN single point, 3 runs (12 atoms): from 12 s (150 k-points, light settings) to 20 s (40 k-points, spin-polarised) on 4 vCPUs, summing to 45 s.", "Our DFT code, r²SCAN single point, 9 runs: from 8 s (12 atoms, 150 k-points, spin-polarised, light settings) to 18 s (24 atoms, 72 k-points, spin-polarised, light settings) on 16 vCPUs (AMD EPYC), summing to 1.9 min.", "Our DFT code, r²SCAN relaxation (12 atoms, 150 k-points, 6 steps): 18 s on 16 vCPUs (AMD EPYC).", "Our DFT code, r²SCAN single point with band energies (12 atoms, 180 k-points, bands at 281 k-points): 15 s on 16 vCPUs (AMD EPYC).", "Our DFT code, r²SCAN single point with density of states (12 atoms, 80 k-points, 640-point k-mesh for the density of states): 15 s on 16 vCPUs (AMD EPYC).", "Our DFT code, r²SCAN+SOC single point with density of states (12 atoms, 80 k-points, 640-point k-mesh for the density of states): 40 s on 16 vCPUs (AMD EPYC).", "Together these used 58 vCPU-minutes."]}}